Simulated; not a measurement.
{"formula": "Sr6CdSn(BO3)6", "space_group": "R-3", "property": "Seebeck coefficient against doping and temperature", "of": {"carriers": "electrons"}, "method": {"name": "Boltzmann equation at a constant relaxation time, on HSE06's bands with spin–orbit coupling, as our own script fitted them to its levels and r²SCAN's", "program": "The DFT code and BoltzTraP2 26.3.1", "known_error": "In our only tests with gaps over 1 eV in r²SCAN, on three oxides and TiCoSb, whose gaps reach 2.2 eV, it fell short of all 14 measured coefficients, typically by a third."}, "notes": ["BoltzTraP2 interpolated the bands from 73 k-points that symmetry leaves distinct, and misses further points near the edges by about 3 meV.", "Each mass is that of one parabolic band with as many electrons and the same conductivity or Seebeck coefficient.", "The values without an axis are for grains of all orientations side by side.", "While one sign of carrier conducts, the coefficient depends on how the relaxation time changes with energy, and not on its length. The second set of values has scattering in proportion to the density of states, which in doped crystals missed measurements by more, nearly always falling short, and sometimes had the wrong sign.", "The highest power factor is sought among the dopings of 10¹⁷ to 10²¹ per cm³ that give the coefficient the carriers' own sign, and leave the Fermi level within 0.5 eV of the gap.", "Doping only moves the Fermi level in the static crystal's bands, which is crude at 10²¹ per cm³. Phonon drag and polarons are left out, and whether the crystal can be so doped or so heated isn't calculated.", "The remaining notes are on the crystal's structure and ground state.", "The gap in r²SCAN is typically 20 to 30% too narrow, by our tests."], "caution": "Some of these results are doubtful; see the notes after them.", "structure": {"cell": {"a": 12.254, "c": 9.199}, "sites": [["Sr", "18f", 0.0324, 0.4661, 0.3078], ["Cd", "3a", 0, 0, 0], ["Sn", "3b", 0, 0, 0.5], ["B", "18f", 0.0573, 0.1916, 0.2392], ["O", "18f", 0.0105, 0.264, 0.1868], ["O", "18f", 0.0285, 0.8677, 0.1591], ["O", "18f", 0.0371, 0.1591, 0.3874]], "relaxed_in": "r²SCAN", "starting_structure": "a calculated one from the Materials Cloud three-dimensional crystals database, as copied in the data set Massive Atomic Diversity"}, "values": {"net_doping_per_cm3": [1e+18, 1e+19, 1e+20, 1e+21], "seebeck_coefficient_microvolt_per_K": {"300 K": [-420, -228, -77, null], "600 K": [-510, -314, -136, null], "900 K": [-564, -366, -180, null]}, "seebeck_coefficient_with_scattering_by_density_of_states_microvolt_per_K": {"300 K": [-369, -183, -49, null], "600 K": [-459, -265, -95, null], "900 K": [-510, -314, -131, null]}, "seebeck_coefficient_by_axis_microvolt_per_K": {"a": {"300 K": [-419, -227, -76, null], "600 K": [-510, -313, -136, null], "900 K": [-562, -365, -178, null]}, "c": {"300 K": [-420, -228, -77, null], "600 K": [-511, -315, -138, null], "900 K": [-566, -369, -183, null]}}, "conductivity_over_relaxation_time_1e18_per_ohm_m_s": {"300 K": [0.049, 0.49, 4.6, null], "600 K": [0.047, 0.47, 4.5, null], "900 K": [0.045, 0.45, 4.3, null]}, "conductivity_over_relaxation_time_by_axis_1e18_per_ohm_m_s": {"a": {"300 K": [0.046, 0.46, 4.4, null], "600 K": [0.044, 0.44, 4.2, null], "900 K": [0.042, 0.42, 4.0, null]}, "c": {"300 K": [0.054, 0.54, 5.2, null], "600 K": [0.052, 0.52, 5.0, null], "900 K": [0.05, 0.5, 4.8, null]}}, "fermi_level_above_the_conduction_band_bottom_eV": {"300 K": [-0.06, 0.01, 0.13, null], "600 K": [-0.18, -0.05, 0.11, null], "900 K": [-0.32, -0.13, 0.08, null]}, "conductivity_mass_in_electron_masses": {"300 K": [0.58, 0.58, 0.61, null], "600 K": [0.6, 0.6, 0.63, null], "900 K": [0.63, 0.63, 0.66, null]}, "seebeck_mass_in_electron_masses": {"300 K": [0.56, 0.56, 0.57, null], "600 K": [0.57, 0.57, 0.58, null], "900 K": [0.57, 0.57, 0.58, null]}, "highest_power_factor_over_relaxation_time_1e10_W_per_m_K2_s": {"300 K": 3.1, "600 K": 8.3, "900 K": 15}, "doping_at_that_power_factor_per_cm3": {"300 K": 4e+19, "600 K": 1e+20, "900 K": 2e+20}, "seebeck_coefficient_at_that_power_factor_microvolt_per_K": {"300 K": -130, "600 K": -136, "900 K": -142}, "gap_of_these_bands_eV": 5.57}, "ground_state": {"method": "r²SCAN", "program": "dft", "energy_above_hull_meV_per_atom": 0, "magnetic_order": "none"}, "notes_on_the_results": {"notes": ["The bands are r²SCAN's, corrected by a fit to HSE06's own levels at 36 k-points. Near the edges the fit misses a point that is left out of it by about 3 meV, on average.", "The bands have a gap of 5.57 eV, against a gap of 4.45 eV in r²SCAN with spin–orbit coupling.", "Within 0.3 eV of their bottom, the conduction bands have minima at Γ (one valley).", "A null Seebeck coefficient at one doping is where the Fermi level would lie over 0.5 eV beyond the gap, which wasn't calculated."]}, "run_times": {"this_property": ["r²SCAN+SOC single point with band energies, 5 runs (32 atoms, 3×3×3 k-mesh): from 16 s (bands at 6 k-points) to 86 s (bands at 70 k-points) on 16 vCPUs (Intel Xeon), summing to 3.5 min.", "Gaussian-process model of a hybrid's correction to the bands, 3 runs: 1 to 2 s each on 4 vCPUs (AMD EPYC), summing to 4 s.", "HSE06+SOC single point with band energies, 5 runs (32 atoms, 3×3×3 k-mesh, bands at 6 k-points, light settings): 2.6 to 11 min each on 16 vCPUs, summing to 24 min.", "BoltzTraP2, band interpolation and Boltzmann transport (32 atoms, 18 bands, 73 irreducible k-points): 5 s on 4 vCPUs (AMD EPYC).", "BoltzTraP2, band interpolation and search for valleys (32 atoms, 18 bands, 73 irreducible k-points): 2 s on 4 vCPUs (AMD EPYC).", "Together these used 7.5 vCPU-hours."]}}